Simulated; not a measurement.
{"formula": "Nb3SeI4Br3", "space_group": "P3m1", "property": "electric field gradients and quadrupole couplings", "method": {"name": "r²SCAN+rVV10", "program": "dft", "known_error": "In our tests on 74 crystals, 83 quadrupole couplings of various elements lay typically 10% from the measured ones, and within 25% four times in five, though small ones can be far off."}, "notes": ["The gradients are for atoms at rest. Vzz is the tensor's principal value of largest size. A coupling is the size of eQVzz/h, for the isotope's tabulated quadrupole moment Q (Stone, IAEA, INDC(NDS)-0833, 2021). A site's number counts its element's sites in the structure's order.", "Spin–orbit coupling is left out, which can move the gradients at and beside I. In our tests it moved some heavy elements' by next to nothing, and Bi's in Bi₂Se₃ by over half."], "caution": "Some of these results are doubtful; see the notes after them.", "values": {"sites": {"Nb": {"Vzz_1e21_V_per_m2": -9.59, "asymmetry": 0.04, "isotope": "93Nb", "quadrupole_coupling_size_MHz": 74.2, "highest_NQR_line_MHz": 12.4}, "Se": {"Vzz_1e21_V_per_m2": -4.02, "asymmetry": 0.0}, "I1": {"Vzz_1e21_V_per_m2": -13.0, "asymmetry": 0.0, "isotope": "127I", "quadrupole_coupling_size_MHz": 216, "highest_NQR_line_MHz": 64.9}, "I2": {"Vzz_1e21_V_per_m2": -27.4, "asymmetry": 0.92, "isotope": "127I", "quadrupole_coupling_size_MHz": 457, "highest_NQR_line_MHz": 122}, "Br": {"Vzz_1e21_V_per_m2": -12.5, "asymmetry": 0.47, "Vzz_axis": "at 89° to its shortest bond (to Nb)", "isotope": "79Br", "quadrupole_coupling_size_MHz": 93.6, "highest_NQR_line_MHz": 48.5}}}, "structure": {"cell": {"a": 7.47, "c": 6.621}, "sites": [["Nb", "3d", 0.1303, 0.8697, 0], ["Se", "1a", 0, 0, 0.2843], ["I", "1b", "1/3", "2/3", 0.7712], ["I", "3d", 0.5025, 0.4975, 0.2369], ["Br", "3d", 0.8353, 0.1647, 0.7474]], "relaxed_in": "r²SCAN+rVV10", "starting_structure": "a calculated one, made by putting other elements into a structure from the Materials Project or the Crystallography Open Database and relaxing it with the learned potential PET-OMat"}, "ground_state": {"method": "r²SCAN+rVV10", "program": "dft", "energy_above_hull_meV_per_atom": 0, "magnetic_order": "none"}, "notes_on_the_results": {"notes": ["By Löwdin's projections, Br's p orbital along the axis of Vzz holds 1.80 electrons, and the two across it 1.69 each on average. These counts move charge from anions to cations, so they compare only between sites with like neighbours, and to about 0.03 electron. In our tests an imbalance of under 0.2 electron followed the gradient poorly.", "Where the asymmetry is near 1, Vzz's sign and axis say little.", "The remaining notes are on the crystal's structure and ground state.", "At its size, the gap in r²SCAN+rVV10 is typically 20 to 40% too narrow, by our tests, and can be under half the real one."]}, "run_times": {"this_property": ["r²SCAN+rVV10 single point with electric field gradients (11 atoms, 150 k-points): 55 s on 4 vCPUs (Intel Xeon).", "r²SCAN+rVV10 single point (11 atoms, 150 k-points): 56 s on 4 vCPUs (Intel Xeon).", "Together these used 7.4 vCPU-minutes."]}}